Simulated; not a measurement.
{"formula": "Sc3N2S", "space_group": "P-3m1", "property": "optical response and colour of a metal", "method": {"name": "r²SCAN", "program": "dft", "known_error": "In our tests on 21 metals, its reflectance near 633 nm missed the measured one by 4 percentage points in the median, but by 19 to 28 in copper, TiN and AuAl₂, and in an earlier test by 38 in VN."}, "notes": ["The spectrum is that of independent particles, without local fields or spin–orbit coupling. The free electrons' damping isn't calculated, but taken as 0.1 eV. The transitions between bands are smeared by 0.1 eV, and their lifetimes, which would smooth peaks and dips, are left out.", "A reflectance is a flat surface's at normal incidence, and the colour is that of its mirror reflection in daylight. They and ε are means over polarisations. The film is free-standing and has that mean ε, and the sunlight is AM1.5G. The sphere is far smaller than the wavelength, and a value for a range is a mean over photon energy. The dip is the lowest clear local minimum from 390 to 750 nm, and its place is only rough.", "The lowest plasmon is taken as the first energy at which ε₁ rises through zero with an ε₂ under 2, or under 5 if that zero is sharp. The strongest peak of energy loss can lie far higher. Over 8 eV ε₁ often grazes zero, so the plasmon can be many eV wide, and another zero could have counted. Its energy hasn't been tested against measurement."], "values": {"unscreened_plasma_energy_of_free_electrons_eV": 3.82, "least_unscreened_plasma_energy_over_polarisations_eV": 1.75, "polarisation_of_plasmon_and_onset": "across c", "lowest_plasmon_eV": 14.29, "interband_onset_eV": 0.73, "reflectance_percent": {"450 nm": 19, "550 nm": 15, "633 nm": 22, "650 nm": 24}, "permittivity_at_633_nm": {"ε1": -0.2, "ε2": 3.0}, "dip_in_reflectance": {"wavelength_nm": 510, "reflectance_percent": 12}, "interband_ε2": {"0.5 eV": 0.04, "0.75 eV": 1.3, "1 eV": 13, "1.25 eV": 19, "1.5 eV": 7.8, "2 eV": 2.6, "3 eV": 2.3, "5 eV": 7.8}, "plasmonic_quality_−ε1/ε2_at_633_nm": 0.07, "colour_CIELAB": {"L*": 48, "a*": 14, "b*": -4, "C*": 15}, "sunlight_absorbed_by_an_opaque_piece_percent": 59, "daylight_through_a_10_nm_film_percent": 82, "width_of_hyperbolic_range_eV": 0.63, "absorption_of_a_small_sphere_in_water_um2_per_um3": {"400 to 700 nm": 12, "700 to 1350 nm": 19}, "mean_interband_ε2_from_800_to_2500_nm": 9.0}, "structure": {"cell": {"a": 3.306, "c": 8.426}, "sites": [["Sc", "1a", 0, 0, 0], ["Sc", "2d", "1/3", "2/3", 0.2905], ["N", "2d", "1/3", "2/3", 0.8427], ["S", "1b", 0, 0, 0.5]], "relaxed_in": "r²SCAN", "starting_structure": "a calculated one from the Open Quantum Materials Database"}, "ground_state": {"method": "r²SCAN", "program": "dft", "energy_above_hull_meV_per_atom": 29, "magnetic_order": "none"}, "notes_on_the_results": {"notes": ["The free electrons' plasma energy is 3.82 eV (4.5 across c and 1.8 along c). The plasmon is given for light polarised across c, where the crystal conducts best. That polarisation's ε₁ first rises through zero at 1.79 eV, but with an ε₂ of 2.0 that is too damped to count as a plasmon. With such a loss a zero counts only if its width is under a fifth of its energy, and this one's width is 0.41 eV. The lowest zero that is sharp, or has little loss, is the plasmon at 14.29 eV.", "Up to 8 eV, the mean ε₂ of the transitions between bands has a local peak of 21 at 1.2 eV. For light polarised across c, the ε₂ of the transitions between bands first reaches 1 at 0.73 eV. A clear window, in which it stays under 1 just above the plasmon, is looked for only where the plasmon lies under 5 eV.", "At 633 nm, by axis, ε is 1.4 + 1.6i across c and −3.4 + 5.8i along c. Depending on the polarisation, it reflects 8% across c and 50% along c, a contrast of 42 points.", "Between 0.5 and 5 eV, a small sphere of it in water absorbs with its most prominent peak at 1.56 eV, where its cross-section for each volume is 35 μm² per μm³ and ε is −2.4 + 3.1i for the polarisation that absorbs most. The sphere's plasmon needs ε₁ near −3.5 and a small ε₂.", "From 0.40 eV to 1.03 eV the crystal is hyperbolic: ε₁ is negative for one polarisation and positive for another, and in both larger in size than ε₂. The loss matters least at 0.61 eV, where ε is −42 + 9.1i across c and 18 + 1.4i along c. Its lower end is set by the positive ε₁, and just beyond it ε is 3.5 + 4.8i along c. Its upper end is set by the negative ε₁, and just beyond it ε is −7.4 + 7.4i across c.", "The remaining notes are on the crystal's structure and ground state.", "Another structure of this formula, one from OQMD in space group P6_3/mmc, lies 8 meV per atom below the crystal."]}, "run_times": {"this_property": ["r²SCAN single point with independent-particle optics (6 atoms, 845 k-points, 66 bands, k·p interpolation between the k-points): 60 s on 4 vCPUs (Intel Xeon)."]}}